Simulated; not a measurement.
{"material": "amorphous Hf₄₄Nb₃₀Zr₁₆Ta₁₀ oxide", "family": "amorphous high-κ oxides", "design": {"base": "Hf", "second": "Ta", "second_percent": 10, "third": "Nb", "third_percent": 30, "fourth": "Zr", "fourth_percent": 16, "nitrogen": 0}, "nominal_atomic_percent": {"Hf": 13.75, "Nb": 9.38, "O": 68.75, "Ta": 3.12, "Zr": 5.0}, "method": "One cell of this glass, which learned potentials quenched from the melt and DFT then relaxed. One cell's values scatter about the glass's. Springs kept the hot anions from pairing. So fast a quench leaves more disorder than a real glass has, and the composition may really crystallise or unmix. VASP then calculated the cells in r²SCAN+rVV10 at one k-point, without spin. A cell counts as relaxed if no force is over 0.15 eV/Å. A learned potential proposes how the ions follow a strain or a field, and directions in which it slides are pinned. That can leave one cell's modulus a fifth too high. The moduli are Voigt's averages, an upper bound. Neighbours are counted within 1.32 times the cation's usual distance to its three nearest anions, and their means are over the cations. The mean bond length averages each kind of bond's median. The formation energy is from the elements' crystals and molecules, whose runs had their own cutoff and k-meshes, with no correction. The electrons' responses are plain r²SCAN's. The spectrum is of independent electrons on a finer mesh, with the empty bands raised by HSE06's shift. Tauc's line is fitted where α is 30,000 to 200,000 per cm, and no gap is given where it ends well below the cells' lowest transitions. The index is at 633 nm, from ε∞ in a finite field, with that spectrum's dispersion.", "check_against_measurements": {"summary": "Against measurements on dense films and bulk glasses of oxides and oxynitrides, this method's mean error, and its root-mean-square error in a change, were: density 1% low and 5% (45 cases); Young's modulus 18% low and 21% (29 cases); index 1% high and 3% (34 cases); dielectric constant κ 3% low and 37% (76 cases); Tauc gap 13% low and 23% (31 cases, and 1 with no value). Over amorphous materials of all sorts, they were 1% high and 2% for 50 bond lengths, and 1% high and 13% for 53 coordination numbers. No formation energy or thermal conductivity was compared.", "properties": {"density": {"bar": "met", "least_change_taken_as_resolved": "12%"}, "Young's modulus": {"bar": "missed, with an error in a change of 21% (23% among films), against a bar of 11% and 64% for predicting no change", "least_change_taken_as_resolved": "26%"}, "refractive index": {"bar": "missed, with an error in a change of 4.1% among films, against a bar of 3.5% and 19% for predicting no change", "least_change_taken_as_resolved": "7%"}, "dielectric constant κ": {"bar": "missed, with an error in a change of 37% (45% among films), against a bar of 15% and 90% for predicting no change", "least_change_taken_as_resolved": "57%"}, "Tauc gap": {"bar": "missed, with an error in a change of 23%, against a bar of 9% and 39% for predicting no change", "least_change_taken_as_resolved": "26%"}, "mean bond length": {"bar": "missed, with an error in a change of 2.7% among films, against a bar of 2% and 22% for predicting no change", "least_change_taken_as_resolved": "4%"}, "mean coordination number": {"bar": "missed, with an error in a change of 13% (15% among films), against a bar of 10% and 69% for predicting no change", "least_change_taken_as_resolved": "17%"}}}, "atoms_in_the_cell": {"Hf": 13, "Nb": 9, "O": 66, "Ta": 3, "Zr": 5}, "density_g_per_cm3": 7.12, "youngs_modulus_gpa": 140.052, "mean_coordination": 6.267, "mean_bond_length_angstrom": 2.066, "formation_energy_ev_per_atom": -3.37, "static_dielectric_constant": 19.452, "refractive_index": 2.161, "tauc_gap_ev": 4.417, "bulk_modulus_gpa": 113.517, "shear_modulus_gpa": 54.1, "electronic_dielectric_constant": 4.49, "hse06_gap_between_levels_at_gamma_ev": 4.367, "failures": [], "structure_from_the_learned_potential": {"cubic_cell_side_angstrom": 10.681, "positions_angstrom": {"Hf": [[4.068, 8.719, 1.964], [7.935, 9.656, 1.543], [3.914, 5.219, 1.316], [4.528, 6.93, 5.434], [6.919, 5.271, 0.49], [1.398, 6.546, 3.159], [10.031, 2.906, 6.145], [8.725, 4.754, 8.651], [5.144, 5.17, 8.375], [1.876, 5.223, 6.188], [1.42, 3.04, 3.58], [9.541, 6.1, 5.703], [5.495, 10.446, 10.209]], "Nb": [[7.059, 4.096, 4.016], [4.035, 10.122, 6.745], [9.85, 7.212, 0.815], [4.884, 2.006, 2.785], [0.922, 4.118, 0.43], [7.196, 7.8, 8.007], [6.685, 10.303, 5.003], [2.285, 6.985, 9.27], [9.434, 10.493, 6.771]], "O": [[5.826, 6.977, 7.117], [2.843, 10.089, 2.663], [5.101, 4.58, 10.423], [2.368, 5.331, 10.613], [8.506, 4.211, 5.223], [8.032, 0.844, 5.741], [7.795, 9.189, 6.763], [0.895, 9.862, 1.002], [8.922, 5.872, 10.531], [10.549, 7.952, 2.566], [7.311, 0.532, 0.355], [6.866, 6.186, 9.329], [0.346, 5.828, 1.47], [1.908, 8.648, 8.374], [2.293, 10.576, 6.253], [4.95, 7.874, 3.627], [4.706, 3.217, 7.938], [5.433, 9.061, 5.723], [5.873, 0.564, 3.568], [4.099, 6.841, 9.261], [0.651, 7.003, 6.227], [4.324, 10.344, 8.486], [9.236, 0.211, 8.81], [2.082, 2.686, 0.536], [10.439, 9.071, 7.57], [5.26, 3.814, 2.363], [1.532, 0.504, 9.64], [1.646, 8.413, 4.282], [9.294, 9.056, 0.126], [1.447, 3.313, 5.654], [9.54, 1.712, 0.462], [5.52, 6.452, 1.497], [10.25, 4.654, 7.093], [0.33, 5.299, 4.417], [6.523, 1.254, 8.843], [3.281, 2.142, 3.598], [10.621, 3.499, 2.062], [6.596, 8.967, 9.311], [2.924, 7.071, 1.81], [3.863, 5.403, 6.721], [7.74, 3.563, 10.168], [8.761, 6.654, 7.622], [5.975, 5.641, 4.499], [1.73, 5.714, 8.149], [5.294, 0.771, 6.172], [2.843, 6.111, 4.614], [7.804, 2.57, 2.822], [0.597, 7.601, 10.25], [4.54, 1.289, 1.086], [8.002, 7.593, 1.577], [8.264, 6.996, 4.624], [10.624, 1.212, 6.896], [5.954, 2.917, 4.915], [3.242, 8.246, 6.357], [5.922, 9.347, 1.322], [7.409, 9.217, 3.646], [10.173, 2.318, 4.238], [0.988, 1.237, 2.588], [10.509, 9.834, 5.222], [8.629, 2.686, 7.888], [6.899, 4.439, 7.528], [3.674, 9.689, 0.18], [10.501, 4.007, 9.675], [7.614, 5.193, 2.458], [9.344, 0.007, 2.646], [2.344, 4.568, 2.554]], "Ta": [[1.302, 8.826, 6.24], [8.257, 1.686, 9.676], [9.508, 1.92, 2.381]], "Zr": [[2.342, 0.625, 0.775], [6.243, 2.503, 7.129], [0.315, 9.695, 9.621], [6.844, 7.12, 3.202], [0.728, 9.829, 3.057]]}}, "structure_relaxed_by_dft": {"cubic_cell_side_angstrom": 10.672, "positions_angstrom": {"Hf": [[4.064, 8.702, 1.951], [7.921, 9.645, 1.532], [3.915, 5.209, 1.31], [4.509, 6.922, 5.428], [6.928, 5.291, 0.483], [1.398, 6.53, 3.155], [10.038, 2.893, 6.137], [8.735, 4.759, 8.644], [5.145, 5.158, 8.362], [1.871, 5.21, 6.198], [1.416, 3.043, 3.569], [9.531, 6.084, 5.696], [5.487, 10.456, 10.21]], "Nb": [[7.059, 4.109, 4.005], [4.018, 10.12, 6.747], [9.85, 7.212, 0.815], [4.9, 2.007, 2.804], [0.925, 4.115, 0.427], [7.176, 7.792, 8.004], [6.68, 10.276, 5.017], [2.299, 7.005, 9.281], [9.416, 10.486, 6.773]], "O": [[5.81, 6.972, 7.105], [2.834, 10.066, 2.664], [5.113, 4.586, 10.41], [2.376, 5.321, 10.592], [8.502, 4.201, 5.223], [8.021, 0.857, 5.75], [7.781, 9.174, 6.733], [0.892, 9.857, 0.997], [8.931, 5.864, 10.507], [10.538, 7.936, 2.552], [7.314, 0.533, 0.358], [6.873, 6.198, 9.313], [0.345, 5.81, 1.464], [1.898, 8.656, 8.362], [2.273, 10.563, 6.247], [4.927, 7.877, 3.628], [4.697, 3.211, 7.917], [5.417, 9.048, 5.733], [5.864, 0.541, 3.577], [4.113, 6.848, 9.258], [0.652, 6.982, 6.223], [4.325, 10.352, 8.484], [9.222, 0.21, 8.8], [2.112, 2.702, 0.586], [10.41, 9.054, 7.567], [5.248, 3.824, 2.366], [1.53, 0.533, 9.642], [1.624, 8.385, 4.28], [9.272, 9.045, 0.118], [1.445, 3.302, 5.637], [9.547, 1.715, 0.454], [5.509, 6.454, 1.498], [10.253, 4.646, 7.085], [0.336, 5.277, 4.413], [6.511, 1.273, 8.848], [3.276, 2.14, 3.574], [10.617, 3.49, 2.058], [6.597, 8.976, 9.3], [2.913, 7.058, 1.8], [3.856, 5.398, 6.725], [7.733, 3.574, 10.17], [8.744, 6.637, 7.595], [5.97, 5.65, 4.503], [1.731, 5.75, 8.149], [5.308, 0.76, 6.17], [2.834, 6.102, 4.62], [7.792, 2.564, 2.814], [0.602, 7.612, 10.249], [4.559, 1.281, 1.093], [7.993, 7.565, 1.56], [8.274, 6.97, 4.58], [10.624, 1.203, 6.894], [5.935, 2.907, 4.86], [3.232, 8.245, 6.359], [5.919, 9.327, 1.312], [7.396, 9.196, 3.641], [10.158, 2.32, 4.228], [0.976, 1.23, 2.592], [10.49, 9.825, 5.226], [8.634, 2.679, 7.897], [6.898, 4.431, 7.526], [3.663, 9.676, 0.177], [10.5, 3.991, 9.658], [7.605, 5.185, 2.451], [9.332, 10.663, 2.636], [2.343, 4.579, 2.557]], "Ta": [[1.289, 8.809, 6.243], [8.257, 1.704, 9.675], [9.5, 1.907, 2.383]], "Zr": [[2.343, 0.636, 0.787], [6.241, 2.488, 7.12], [0.306, 9.71, 9.617], [6.824, 7.126, 3.194], [0.725, 9.813, 3.056]]}}, "run_times": ["melt and quench on the learned potential PET-MAD-S 1.6 (with VASP's single points, to correct its pressure), 6 runs (96 to 99 atoms): 4,127 to 12,843 s each on 4 vCPUs (AMD EPYC, Intel Xeon).", "r²SCAN+rVV10 relaxation in VASP, 6 runs (96 to 99 atoms): 256 to 2,530 s each on 16 vCPUs (AMD EPYC, Intel Xeon).", "r²SCAN response to a field in VASP, 4 runs (96 to 99 atoms): 1,507 to 3,408 s each on 16 vCPUs (AMD EPYC, Intel Xeon).", "r²SCAN+rVV10 force constants in VASP, 4 runs (96 to 99 atoms): 522 to 1,183 s each on 16 vCPUs (AMD EPYC, Intel Xeon).", "r²SCAN+rVV10 elastic constants in VASP, 5 runs (96 to 99 atoms): 623 to 1,358 s each on 16 vCPUs (AMD EPYC, Intel Xeon).", "HSE06 levels in VASP, 4 runs (96 to 99 atoms): 148 to 311 s each on 16 vCPUs (AMD EPYC, Intel Xeon).", "r²SCAN optical spectrum in VASP, 4 runs (96 to 99 atoms): 500 to 960 s each on 16 vCPUs (AMD EPYC, Intel Xeon).", "r²SCAN response to a field in VASP (again, by damped steps, as the Born charges had missed their sum rule) (99 atoms): 7,185 s on 16 vCPUs (AMD EPYC).", "r²SCAN+rVV10 elastic constants in VASP, with no result: 769 s on 16 vCPUs (AMD EPYC)."]}